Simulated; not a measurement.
{"formula": "Sb2Se3", "space_group": "C2/m", "property": "spin–orbit splittings at the band edges", "method": {"name": "r²SCAN with spin–orbit coupling", "program": "dft", "known_error": "In our tests on 11 semiconductors with no atom heavier than tellurium, r²SCAN's split-off energies were typically 5% under the measured ones (in Carrier and Wei, arXiv:cond-mat/0403409), while its gaps are usually too narrow, and its spin splittings have had only one test against measurement (Sakano et al., arXiv:1205.3005)."}, "notes": ["The bands, and so the gap, were made self-consistent with spin–orbit coupling, with no atom moved.", "The crystal has an inversion, which with time reversal keeps every level twofold, so no band's spins are split.", "Coordinates of k are in the reciprocal axes of the conventional cell.", "The remaining notes are on the crystal's structure and ground state.", "Without spin–orbit coupling, a narrow gap in r²SCAN+rVV10 of a compound of Sb, Te, Hg or Tl can be too wide as well as too narrow."], "caution": "The crystal's structure or ground state is in some doubt; see the notes after the results.", "structure": {"cell": {"a": 14.096, "b": 4, "c": 9.913, "beta": 96.68}, "sites": [["Sb", "4i", 0.1142, 0, 0.4524], ["Sb", "4i", 0.3044, 0, 0.8632], ["Se", "4i", 0.1245, 0, 0.9616], ["Se", "4i", 0.2761, 0, 0.3452], ["Se", "4i", 0.4689, 0, 0.7088]], "relaxed_in": "r²SCAN+rVV10", "starting_structure": "a guess, made by putting other elements into another crystal's structure, and relaxing or resizing it with learned potentials"}, "values": {"r²SCAN_gap_without_the_coupling_eV": 0.62, "r²SCAN_gap_with_the_coupling_eV": 0.55, "valence_top_at": "near k = (0.19, 0, 0.2)", "conduction_bottom_at": "near k = (0.38, 0, −0.47)", "valence_spin_splitting_meV": 0, "valence_spin_splitting_coefficient_α_eV_Å": 0, "conduction_spin_splitting_meV": 0, "conduction_spin_splitting_coefficient_α_eV_Å": 0}, "measured": ["Measured on Sb2Se3 (Pnma): band gap 1.15 eV.", "Measured on Sb2Se3 (orthorhombic, Pnma): band gap 1.2 eV (0 K, approximate)."], "ground_state": {"method": "r²SCAN+rVV10", "program": "dft", "energy_above_hull_meV_per_atom": 16, "magnetic_order": "none"}, "notes_on_the_results": {"notes": ["Without the coupling, neither edge is a threefold level that lies clear of the other bands, so no split-off energy is given.", "The remaining notes are on the crystal's structure and ground state.", "The crystal lies 16 meV per atom above another structure of this formula, a measured one (COD 1537807) in space group Pnma, whose strongest bonds, judged by their lengths, form chains."]}, "run_times": {"this_property": ["r²SCAN single point, 2 runs (10 atoms): 9 s (40 k-points) and 14 s (144 k-points) on 4 vCPUs (AMD EPYC).", "r²SCAN single point with band energies (10 atoms, 96 k-points, bands at 141 k-points): 16 s on 16 vCPUs (AMD EPYC).", "r²SCAN single point with band energies, 3 runs (10 atoms, 96 k-points): from 12 s (bands at 10 k-points) to 18 s (bands at 39 k-points) on 4 vCPUs (AMD EPYC), summing to 47 s.", "r²SCAN+SOC single point with band energies (10 atoms, 60 k-points, with a search for the band edges over many further k-points): 17 s on 16 vCPUs (AMD EPYC).", "Together these used 13 vCPU-minutes."]}}